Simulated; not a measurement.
{"formula": "YbBPO5", "space_group": "P3_221", "property": "refractive index and optical absorption", "method": {"name": "r²SCAN with spin–orbit coupling, by independent particles, with the shift that would give HSE06's gap without the coupling, and without excitons, local fields or phonons", "program": "dft", "known_error": "We have no test on compounds of ytterbium, and in our tests on 54 other crystals with direct gaps over 1.2 eV, it missed the refractive index measured below the gap by 3% on average."}, "notes": ["Each transition is smeared by 0.1 eV, which limits how well an onset is placed.", "HSE06 puts ytterbium's filled 4f levels too high, so a gap that starts from them is too narrow, and far too narrow with the coupling.", "The remaining notes are on the crystal's structure and ground state.", "r²SCAN binds trivalent Yb too weakly, by about 0.6 eV for each Yb atom beyond its usual error, and divalent YbCl₂ by 0.4, in our tests against measurement.", "r²SCAN puts ytterbium's filled 4f states too high, so the real gap may be much wider than r²SCAN's.", "With spin–orbit coupling a gap in r²SCAN is usually too narrow, so it needn't be nearer the real one than the gap without."], "caution": "Some of these results are doubtful; see the notes after them.", "values": {"refractive_index_at_long_wavelengths": 1.71, "electronic_permittivity": 2.93, "refractive_index_at_589_nm": 1.74, "refractive_index_at_589_nm_by_polarisation": {"across c": 1.73, "along c": 1.74}, "birefringence_at_long_wavelengths": 0.012, "birefringence_at_589_nm": 0.012, "abbe_number": 35, "onset_of_direct_absorption_at_1_per_μm_eV": 4.29, "onset_above_band_gap_eV": 1.48, "onset_of_direct_absorption_at_10_per_μm_eV": 4.72, "direct_absorption_at_589_nm_per_μm": 0, "efficiency_of_an_ideal_solar_cell_0.5_μm_thick_by_direct_absorption_percent": 3.2}, "structure": {"cell": {"a": 6.678, "c": 6.721}, "sites": [["Yb", "3a", 0.3998, 0, "2/3"], ["B", "3a", 0.8986, 0, "2/3"], ["P", "3b", 0.4157, 0, "1/6"], ["O", "3b", 0.9522, 0, "1/6"], ["O", "6c", 0.1349, 0.5988, 0.6801], ["O", "6c", 0.1572, 0.3477, 0.9593]], "relaxed_in": "r²SCAN", "starting_structure": "a guess, made by putting other elements into another crystal's structure, and relaxing or resizing it with learned potentials"}, "ground_state": {"method": "r²SCAN", "program": "dft", "energy_above_hull_meV_per_atom": 71, "magnetic_order": "none"}, "notes_on_the_results": {"notes": ["The shift to HSE06's gap, of 2.58 eV, is probably set by d or f levels. It would then be false for the other transitions, and this spectrum far from the real one.", "Every transition is moved up by 2.58 eV, which without the coupling would make the least direct gap 3.38 eV, as in HSE06. The coupling narrows r²SCAN's least direct gap by 0.56 eV, to 0.23 eV, which the shift makes 2.81 eV. It narrows r²SCAN's band gap by 0.56 eV, and the same change turns the 3.37 eV in HSE06 into 2.81 eV.", "Direct absorption that is under 1 per μm, but can still matter in a thick piece, begins at the least direct gap of 2.81 eV.", "Some polarisation reaches 1 per μm at 4.22 eV, and at 4.40 eV all of them do, a spread of 0.18 eV. By axis, it is first reached at 4.22 eV across c and 4.40 eV along c.", "Up to 10 eV, the mean ε₂, smoothed by 0.1 eV, has peaks of 0.84 at 5.3 eV and 0.98 at 6.1 eV.", "Sunlight (AM1.5G) offers 3.0 mA/cm² above the band gap of 2.81 eV, of which a film 500 nm thick on a mirror, with no reflection at its front, absorbs 1.4. With only the radiative loss of a perfect absorber with that gap, a film's efficiency would be 3.2%. That is as uncertain as the absorption near the edge.", "Without the coupling, by the same functional and shift, absorption would reach 1 per μm at 4.83 eV, which is 1.46 eV above its band gap of 3.37 eV; the spread between polarisations would be 0.15 eV; the index at 589 nm would be 1.72; the Abbe number would be 52.0; a film's efficiency would be 0.2%.", "The shift exceeds the unshifted direct gap with the coupling, so the strength of the absorption near the edge is uncertain. r²SCAN misplaces the f levels of Yb, so the transitions from or to them are unreliable."]}, "run_times": {"this_property": ["r²SCAN single point (24 atoms, 48 k-points): 35 s on 4 vCPUs (Intel Xeon).", "HSE06 single point with band energies (24 atoms, 4×4×4 k-mesh, bands at 2 k-points): 2.4 min on 16 vCPUs (Intel Xeon).", "r²SCAN+SOC single point with band energies (24 atoms, 4×4×4 k-mesh, with a search for the band edges over many further k-points): 33 s on 16 vCPUs (Intel Xeon).", "r²SCAN+SOC single point with independent-particle optics (24 atoms, 5×5×5 k-mesh, 15×15×15 k-mesh for the optics, 154 empty bands): 88 min on 32 vCPUs (Intel Xeon).", "r²SCAN single point with independent-particle optics (24 atoms, 5×5×5 k-mesh, 15×15×15 k-mesh for the optics, 170 bands): 3.6 min on 16 vCPUs (Intel Xeon).", "r²SCAN single point with independent-particle optics (24 atoms, 144 k-points, 170 bands, k·p interpolation between the k-points): 71 s on 4 vCPUs (Intel Xeon).", "Together these used 49 vCPU-hours."]}}